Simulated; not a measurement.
{"formula": "Mg6CuIn2", "space_group": "P-62m", "property": "Bader charges", "method": {"name": "r²SCAN, with Bader's analysis of the density", "program": "our DFT code", "known_error": "In our tests on over 100 crystals, our DFT code's and VASP's mean charges of an element differed by 0.01 e in the median, and by about 0.3 e at most, in perchlorates, where our DFT code's match a calculation with all the electrons."}, "notes": ["A Bader charge is not an oxidation state: in a salt it's usually smaller, and in an alloy it also counts how the atoms share the space.", "Our own script averages the atoms' charges, and gives any maximum of the density on a bond between two like atoms of a non-metal or metalloid to those atoms.", "Electrons between the atoms, as in an electride, count as an atom's unless the density has a maximum there."], "structure": {"cell": {"a": 8.001, "c": 3.401}, "sites": [["Mg", "3f", 0.3674, 0, 0], ["Mg", "3g", 0.7452, 0, 0.5], ["Cu", "1a", 0, 0, 0], ["In", "2d", "1/3", "2/3", 0.5]], "relaxed_in": "r²SCAN", "starting_structure": "a calculated one from the Alexandria database"}, "values": {"mean_charges_e": {"Mg": 1.42, "Cu": -3.55, "In": -2.47}, "mean_basin_volumes_Å3": {"Mg": 8.2, "Cu": 44.6, "In": 47.5}}, "ground_state": {"method": "r²SCAN", "program": "our DFT code", "energy_above_hull_meV_per_atom": 5, "magnetic_order": "none"}, "run_times": {"this_property": ["Our DFT code, r²SCAN single point with Bader charges (9 atoms, 540 k-points): 28 s on 4 vCPUs (AMD EPYC)."]}}